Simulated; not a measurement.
{"subject": "Diffusion of one Rh adatom at an A step (with a square microfacet), with Al in every second site of its edge, of Rh(111)", "series": ["Rh adatoms at an A step (with a square microfacet) of Rh(111), with a solute in its edge, in which the solute changes"], "substrate": "The cell has Al₂Rh₇₈ and one adatom, in 10.69 × 11.02 Å at 90°, and is 24.1 Å high. It was cut from the fcc crystal (a = 3.780 Å in PBEsol), with close-packed rows along x, and its lowest 40 atoms are held. The slab is the vicinal (3 2 2) face, whose straight steps have no kinks and lie only four or five rows apart. The added element's arrangement is a chosen model, and wasn't compared with others, such as mixed, clustered or misfitted ones. The clean slab was relaxed in each semilocal method, also from one random shake, which found nothing lower by over 0.02 eV. No other reconstruction was tried, whatever the real face does.", "method": {"PBEsol": "Plane-wave PAW in the DFT code, with a cutoff of 420 eV (the middle of a smooth one), 3 × 3 k-points centred on Γ, Gaussian smearing of 0.15 eV extrapolated to zero, and a dipole correction. Sites and saddles were run without spin, unless a test of each found a lower magnetic state. Each site and saddle is converged to 0.03 eV/Å on DFT's own forces, and each saddle's DFT curvature along its path is negative or nearly zero, unless a doubt says otherwise. Forces had an SCF tolerance of 1e-6 eV an atom, which is looser than the default. Each energy had the default, and the program's search for lower electronic states. In a magnetic slab that search keeps the order of the slab's moments.", "r²SCAN+rVV10": "Converged in the same way at its own lattice constant (+0.2%), with a cutoff of 450 eV. Its points began at PBEsol's, and it had no search of its own for other sites or paths.", "RPBE": "Converged in the same way at its own lattice constant (+1.9%), with a cutoff of 420 eV. PBEsol's points didn't give its barriers, so it had a search of its own, from those paths.", "search": "The learned potential PET-MAD-S v1.6.0, corrected to this case's 37 PBEsol points, proposed the structures. From 25 unlike places it found 9 sites and traced 7 paths between sites, and 6 exchanges with one surface atom, of which DFT followed the lowest if it came within about 0.6 eV of the hops. Every energy here is DFT's, but which sites a saddle joins, and the stability of each point in other directions, rest on that corrected potential.", "left_out": "The energies have no zero-point or thermal part, and no spin–orbit coupling. The cell is neutral, and the surface has no defects but those named."}, "known_errors": ["Against 5 measured barriers along steps, r²SCAN+rVV10's median error is 35% (0.27 eV), and against 10 measured Ehrlich–Schwoebel barriers it is 0.15 eV (120% of their mean size), with 0.68 eV the worst. PBEsol's are 39% and 136%, and RPBE's 30% and 98%. Always guessing the median measured value would err by 18% and 0.05 eV (44%), so both miss our marks. It was noticed afterwards that one measured descent probably counts from a trap at the step's brink. Counted so, r²SCAN+rVV10's median error falls to 0.10 eV (85%), which still misses. Real steps have kinks, at which descent can be easier. On flat faces, mostly of metals, r²SCAN+rVV10's barriers have a median error of 26% against 87 measurements, which misses our mark of 20%.", "Against 26 measured adsorption energies of metal atoms, nearly all on metals, r²SCAN+rVV10's median error is 26% (0.53 eV; always guessing the measured median gives 15%), and it binds too strongly in 21. That misses our mark of 10%.", "A harder search from other starts, begun on another potential, was made for 7 random cases of this sort (1 slower one had not ended, and may do worse). It changed none of 27 barriers by over 0.03 eV, and 1 more had a value in only one of the searches. Rearranged structures are only met by chance, and it met one over 0.1 eV below the usual search's lowest in none of those cases.", "In 4 random cases at steps, one more layer with a finer k-mesh and more vacuum changed barriers by a mean of 0.02 eV (4% of their mean size) and at most 0.05 eV, and adsorption energies by a mean of 0.01 eV (1% or less of their mean size) and at most 0.01 eV. It changed one case's Ehrlich–Schwoebel barriers by more, from +0.09 to -0.06 eV by a hop, and from -0.07 to -0.16 by exchange. Wider terraces weren't tried. "], "meanings": "An adsorption energy is from the clean slab and the free atom, and is negative where the atom binds. The terrace's hop runs along the step, between the first and second rows behind the edge's own. A barrier for descending counts from the lowest site at the brink, or from the terrace's if the brink has none. An Ehrlich–Schwoebel barrier is the descent's saddle less that of the terrace's hop. In an exchange the adatom takes the place of an atom of the edge, and pushes it out to the step's foot. Exchange on the terrace and along the foot isn't covered, though on some (100) faces it is the terrace's easier move.", "doubts": ["Some of these results are doubtful; see the notes after them."], "energies_eV": {"barrier for hopping on the terrace": {"PBEsol": 0.151, "r²SCAN+rVV10": 0.145, "RPBE": 0.148}, "barrier for hopping along the step's foot": {"PBEsol": 0.852, "r²SCAN+rVV10": 0.804, "RPBE": 0.783}, "barrier for descending by a hop": {"PBEsol": 0.927, "r²SCAN+rVV10": 0.803, "RPBE": 0.691}, "Ehrlich–Schwoebel barrier, by a hop": {"PBEsol": 0.437, "r²SCAN+rVV10": 0.426, "RPBE": 0.2}, "barrier for descending by exchange": {"PBEsol": 0.286, "r²SCAN+rVV10": 0.242, "RPBE": 0.346}, "Ehrlich–Schwoebel barrier, by exchange": {"PBEsol": -0.204, "r²SCAN+rVV10": -0.136, "RPBE": -0.146}, "energy at the step's foot, from the terrace": {"PBEsol": -1.449, "r²SCAN+rVV10": -1.34, "RPBE": -1.211}, "adsorption energy at the step's foot": {"PBEsol": -6.371, "r²SCAN+rVV10": -5.528, "RPBE": -4.85}}, "agreement_between_methods": ["The barrier for hopping along the step's foot spans 0.069 eV among these 3 methods, or 8% of their mean size.", "The adsorption energy at the step's foot spans 1.521 eV among these 3 methods, or 27% of their mean size.", "Of descent by a hop and descent by exchange, descent by exchange is lower in PBEsol, r²SCAN+rVV10 and RPBE.", "They agree on the sign of each energy that more than one of them gives."], "rates_per_second": {"about": "At 25, 100, 250 and 400 °C, for crossing one copy of that saddle from the site that its barrier counts from, by transition-state theory with no tunnelling or recrossing. Every method takes PBEsol's prefactors, which treat the adatom alone, on a held slab, as a quantum harmonic oscillator. The prefactors haven't been checked against measurements, and an error of 0.1 eV in a barrier changes a rate 49-fold at 25 °C and 5.6-fold at 400 °C.", "hopping on the terrace": {"prefactor": "2.0e12, 2.0e12, 2.0e12, 2.0e12 (from vibrations of 2.7, 2.7 and 5.8 THz at the site, and 3.5 and 5.9 THz across the saddle)", "note": "The barrier is under 3 kT from 400 °C in PBEsol, r²SCAN+rVV10 and RPBE. The motion is then no longer by separate hops, and the rate is only a scale.", "PBEsol": "5.7e9, 1.9e10, 7.1e10, 1.5e11", "r²SCAN+rVV10": "7.2e9, 2.2e10, 8.2e10, 1.7e11", "RPBE": "6.4e9, 2.0e10, 7.6e10, 1.6e11", "fastest_over_slowest": "1.3, 1.2, 1.1, 1.1"}, "hopping along the step's foot": {"prefactor": "5.1e12, 5.1e12, 5.1e12, 5.1e12 (from vibrations of 3.4, 3.9 and 5.5 THz at the site, and 2.5 and 5.7 THz across the saddle)", "PBEsol": "2.0e-2, 1.6e1, 3.1e4, 2.1e6", "r²SCAN+rVV10": "1.3e-1, 7.1e1, 9.1e4, 4.8e6", "RPBE": "3.0e-1, 1.4e2, 1.5e5, 6.9e6", "fastest_over_slowest": "15, 8.5, 4.6, 3.3"}, "descending by a hop": {"prefactor": "2.0e12, 2.0e12, 2.0e12, 2.0e12 (from vibrations of 2.3, 3.7 and 5.7 THz at the site, and 4.0 and 5.8 THz across the saddle)", "PBEsol": "4.4e-4, 6.2e-1, 2.4e3, 2.3e5", "r²SCAN+rVV10": "5.5e-2, 2.9e1, 3.8e4, 2.0e6", "RPBE": "4.3e0, 9.5e2, 4.5e5, 1.4e7", "fastest_over_slowest": "9.8e3, 1.5e3, 1.9e2, 58"}, "descending by exchange": {"prefactor": "2.0e12, 2.0e12, 2.0e12, 2.0e12 (assumed to be that for hopping on the terrace, so these rates may be tenfold off or more)", "PBEsol": "3.0e7, 2.8e8, 3.6e9, 1.5e10", "r²SCAN+rVV10": "1.7e8, 1.1e9, 9.5e9, 3.1e10", "RPBE": "2.9e6, 4.3e7, 9.4e8, 5.2e9", "fastest_over_slowest": "57, 25, 10, 6"}}, "sites_and_saddles_in_PBEsol": {"terrace site": {"nearest_neighbours_A": "1 Rh at 2.44, 2 Rh at 2.46", "distance_beyond_the_edge's_row_A": -3.05, "height_over_the_edge's_row_A": 1.89, "most_displaced_atom_of_the_slab": "Rh, by 0.10 Å", "adatom's_Bader_charge_e": -0.01, "adatom's_Hirshfeld_moment_muB": 0.0, "change_in_the_work_function_eV": -0.34, "atoms_around_the_adatom_A": "Rh 0.00 0.00 0.00; Rh 0.00 1.23 -2.11; Rh -1.39 -1.15 -1.67; Rh 1.39 -1.15 -1.66; Rh 0.00 -3.37 -1.23; Rh -2.68 1.13 -2.11; Rh 2.68 1.13 -2.11; Rh 0.00 -0.80 -3.94"}, "saddle on the terrace": {"energy_over_the_terrace_site_eV": 0.151, "nearest_neighbours_A": "1 Rh at 2.38, 1 Rh at 2.40", "distance_beyond_the_edge's_row_A": -3.48, "height_over_the_edge's_row_A": 1.94, "most_displaced_atom_of_the_slab": "Rh, by 0.12 Å", "adatom's_Bader_charge_e": 0.0, "adatom's_Hirshfeld_moment_muB": 0.0, "change_in_the_work_function_eV": -0.32, "adatom's_rough_share_of_the_motion_along_the_path": 0.95, "atoms_around_the_adatom_A": "Rh 0.00 0.00 0.00; Rh 0.74 0.80 -2.12; Rh -0.70 -1.62 -1.62; Rh -1.92 0.72 -2.02; Rh 2.00 -1.48 -1.58; Rh -0.64 3.00 -2.55; Rh -3.32 -1.54 -1.64; Al 0.73 -3.75 -1.27; Rh 3.39 0.73 -2.08; Rh 0.71 -1.23 -3.90"}, "site at the brink": {"energy_over_the_terrace_site_eV": -0.339, "nearest_neighbours_A": "1 Al at 2.30, 1 Rh at 2.47, 1 Rh at 2.48", "distance_beyond_the_edge's_row_A": -1.09, "height_over_the_edge's_row_A": 1.71, "most_displaced_atom_of_the_slab": "Al, by 0.38 Å", "adatom's_Bader_charge_e": -0.55, "adatom's_Hirshfeld_moment_muB": 0.0, "change_in_the_work_function_eV": -0.24, "atoms_around_the_adatom_A": "Rh 0.00 0.00 0.00; Al -0.02 -1.71 -1.53; Rh 1.35 0.90 -1.86; Rh -1.37 0.90 -1.86; Rh 2.64 -1.36 -1.43; Rh -2.68 -1.36 -1.43; Rh -0.01 3.12 -2.33; Rh 1.33 -1.12 -3.67; Rh -1.35 -1.12 -3.67"}, "saddle of the descent by a hop": {"energy_over_the_terrace_site_eV": 0.588, "nearest_neighbours_A": "1 Al at 2.30, 1 Rh at 2.32", "distance_beyond_the_edge's_row_A": 0.89, "height_over_the_edge's_row_A": 1.53, "most_displaced_atom_of_the_slab": "Al, by 0.19 Å", "adatom's_Bader_charge_e": -0.51, "adatom's_Hirshfeld_moment_muB": 0.0, "change_in_the_work_function_eV": -0.25, "adatom's_rough_share_of_the_motion_along_the_path": 0.93, "atoms_around_the_adatom_A": "Rh 0.00 0.00 0.00; Al 1.42 0.62 -1.70; Rh -1.52 0.57 -1.66; Rh -0.10 2.80 -2.08; Rh 1.23 -1.44 -3.36; Rh -1.45 -1.43 -3.37; Rh -0.11 0.83 -3.87"}, "saddle of the descent by exchange": {"energy_over_the_terrace_site_eV": -0.053, "nearest_neighbours_A": "1 Al at 2.34, 1 Rh at 2.49, 1 Rh at 2.53, 1 Rh at 2.69", "distance_beyond_the_edge's_row_A": -0.55, "height_over_the_edge's_row_A": 1.15, "most_displaced_atom_of_the_slab": "Al, by 1.49 Å, with its neighbours 1 Rh at 2.31, 1 Rh at 2.34, 1 Rh at 2.41, 1 Rh at 2.67, 1 Rh at 2.75 Å", "adatom's_Bader_charge_e": -0.52, "adatom's_Hirshfeld_moment_muB": 0.0, "change_in_the_work_function_eV": -0.07, "adatom's_rough_share_of_the_motion_along_the_path": 0.39, "atoms_around_the_adatom_A": "Rh 0.00 0.00 0.00; Al -0.92 -1.94 -0.93; Rh 1.24 1.57 -1.48; Rh -1.47 1.49 -1.42; Rh 2.40 -0.69 -0.98; Rh -2.95 -0.66 -0.94; Rh 1.22 -0.49 -3.23; Rh -1.45 -0.48 -3.20; Rh -0.03 -2.83 -2.86; Rh -0.13 1.79 -3.71"}, "site at the step's foot": {"energy_over_the_terrace_site_eV": -1.449, "nearest_neighbours_A": "1 Rh at 2.51, 1 Al at 2.51, 1 Rh at 2.53, 1 Rh at 2.54, 1 Rh at 2.72", "distance_beyond_the_edge's_row_A": 2.13, "height_over_the_edge's_row_A": -0.02, "most_displaced_atom_of_the_slab": "Al, by 0.10 Å", "adatom's_Bader_charge_e": -0.36, "adatom's_Hirshfeld_moment_muB": 0.0, "change_in_the_work_function_eV": -0.09, "atoms_around_the_adatom_A": "Rh 0.00 0.00 0.00; Rh 1.30 0.10 -2.14; Al 1.32 2.11 -0.38; Rh -1.38 2.08 -0.39; Rh -1.41 0.09 -2.11; Rh -0.05 -2.14 -1.68; Rh -0.06 2.38 -2.63; Rh 2.63 -2.17 -1.72; Rh -2.73 -2.17 -1.72"}, "saddle along the step's foot": {"energy_over_the_terrace_site_eV": -0.598, "nearest_neighbours_A": "1 Rh at 2.35, 1 Al at 2.48, 2 Rh at 2.79", "distance_beyond_the_edge's_row_A": 2.48, "height_over_the_edge's_row_A": -0.08, "most_displaced_atom_of_the_slab": "Rh, by 0.21 Å", "adatom's_Bader_charge_e": -0.37, "adatom's_Hirshfeld_moment_muB": 0.0, "change_in_the_work_function_eV": -0.08, "adatom's_rough_share_of_the_motion_along_the_path": 0.96, "atoms_around_the_adatom_A": "Rh 0.00 0.00 0.00; Rh 0.00 0.47 -2.31; Al 0.00 2.45 -0.38; Rh -1.32 -1.79 -1.69; Rh 1.32 -1.79 -1.69; Rh -2.67 0.44 -2.10; Rh 2.67 0.44 -2.10; Rh -2.65 2.41 -0.40; Rh 2.65 2.41 -0.40; Rh -1.34 2.73 -2.63; Rh 1.34 2.73 -2.63"}}, "clean_surface": {"work_function_eV": {"PBEsol": 4.98, "r²SCAN+rVV10": 4.95, "RPBE": 4.71}, "largest_Hirshfeld_moment_of_an_atom_muB": {"PBEsol": 0.0, "r²SCAN+rVV10": 0.75, "RPBE": 0.0}}, "free_atom": {"moment_muB": {"PBEsol": 3.0, "r²SCAN+rVV10": 3.0, "RPBE": 3.0}}, "notes_on_the_results": {"doubts": ["The clean slab is magnetic in r²SCAN+rVV10 (up to 0.75 μB on an atom), but not in PBEsol and RPBE. That magnetism may be an error of the functional, which its values then carry."]}, "run_times": ["r²SCAN+rVV10 relaxation of a bulk metal in the DFT code (1 atoms): 9 s on 8 vCPUs (AMD EPYC).", "r²SCAN+rVV10 relaxation of a clean slab (80 atoms): 3,608 s on 16 vCPUs (AMD EPYC).", "PBEsol relaxation of a bulk metal in the DFT code (1 atoms): 8 s on 8 vCPUs (AMD EPYC).", "PBEsol relaxation of a clean slab, 2 runs (80 atoms): 147 to 457 s each on 16 vCPUs (AMD EPYC, Intel Xeon).", "search for sites and paths on the learned potential PET-MAD-S v1.6.0 (81 atoms): 563 s on 8 vCPUs (AMD EPYC).", "PBEsol single points that steer the search in the DFT code, 8 runs (81 atoms): 82 to 417 s each on 16 vCPUs (AMD EPYC, Intel Xeon).", "search for sites and paths on the learned potential PET-MAD-S v1.6.0, corrected to the DFT points so far, 10 runs (81 atoms): 276 to 1,039 s each on 8 vCPUs (AMD EPYC, Intel Xeon).", "PBEsol points that settle a minimum, and its search for lower states, in the DFT code, 3 runs (81 atoms): 267 to 522 s each on 16 vCPUs (AMD EPYC, Intel Xeon).", "PBEsol points that settle a saddle, and its search for lower states, in the DFT code, 6 runs (81 atoms): 323 to 1,083 s each on 16 vCPUs (AMD EPYC, Intel Xeon).", "PBEsol single point of a clean slab, with the search for lower states, in the DFT code (80 atoms): 316 s on 16 vCPUs (AMD EPYC).", "PBEsol states of a free atom in the DFT code (1 atoms): 15 s on 8 vCPUs (AMD EPYC).", "PBEsol single points for the adatom's vibrations in the DFT code, 6 runs (81 atoms): 177 to 292 s each on 16 vCPUs (AMD EPYC, Intel Xeon).", "r²SCAN+rVV10 single point of a clean slab, with the search for lower states, in the DFT code (80 atoms): 684 s on 16 vCPUs (AMD EPYC).", "r²SCAN+rVV10 states of a free atom in the DFT code (1 atoms): 35 s on 8 vCPUs (AMD EPYC).", "r²SCAN+rVV10 points that settle a minimum, and its search for lower states, in the DFT code, 3 runs (81 atoms): 1,057 to 1,142 s each on 16 vCPUs (AMD EPYC).", "r²SCAN+rVV10 points that settle a saddle, and its search for lower states, in the DFT code, 6 runs (81 atoms): 753 to 2,461 s each on 16 vCPUs (AMD EPYC, Intel Xeon).", "RPBE relaxation of a bulk metal in the DFT code (1 atoms): 8 s on 8 vCPUs (AMD EPYC).", "RPBE relaxation of a clean slab, 2 runs (80 atoms): 150 to 352 s each on 16 vCPUs (AMD EPYC).", "RPBE single point of a clean slab, with the search for lower states, in the DFT code (80 atoms): 359 s on 16 vCPUs (AMD EPYC).", "RPBE states of a free atom in the DFT code (1 atoms): 13 s on 8 vCPUs (AMD EPYC).", "RPBE points that settle a minimum, and its search for lower states, in the DFT code, 5 runs (81 atoms): 337 to 1,236 s each on 16 vCPUs (AMD EPYC, Intel Xeon).", "RPBE points that settle a saddle, and its search for lower states, in the DFT code, 7 runs (81 atoms): 390 to 886 s each on 16 vCPUs (AMD EPYC, Intel Xeon).", "RPBE single points that steer the search in the DFT code, 2 runs (81 atoms): 73 to 261 s each on 16 vCPUs (AMD EPYC, Intel Xeon).", "r²SCAN+rVV10 points that settle a minimum, and its search for lower states, in the DFT code, 2 runs (81 atoms): 56 to 73 s each on one H100."]}